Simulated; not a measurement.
{"formula": "CsAuPo", "space_group": "Pmma", "property": "spin–orbit splittings at the band edges", "method": {"name": "r²SCAN with spin–orbit coupling", "program": "dft", "known_error": "In our tests on 11 semiconductors with no atom heavier than tellurium, r²SCAN's split-off energies were typically 5% under the measured ones (in Carrier and Wei, arXiv:cond-mat/0403409), while its gaps are usually too narrow, and its spin splittings have had only one test against measurement (Sakano et al., arXiv:1205.3005)."}, "notes": ["The bands, and so the gap, were made self-consistent with spin–orbit coupling, with no atom moved.", "The crystal has an inversion, which with time reversal keeps every level twofold, so no band's spins are split.", "Coordinates of k are in the reciprocal axes of the conventional cell.", "The remaining notes are on the crystal's structure and ground state.", "Nearly all the compounds of Po from which the hull is built are copies of like elements' compounds, so a missing competing phase is likelier than usual.", "Without spin–orbit coupling, the gap in r²SCAN+rVV10 of a compound of Pb, Bi or Po can be far wider than the real one, as it is in PbTe and Bi₂Te₃.", "With spin–orbit coupling a gap in r²SCAN+rVV10 is usually too narrow, so it needn't be nearer the real one than the gap without."], "structure": {"cell": {"a": 5.959, "b": 5.506, "c": 7.372}, "sites": [["Cs", "2e", 0.25, 0, 0.2725], ["Au", "2b", 0, 0.5, 0], ["Po", "2f", 0.25, 0.5, 0.692]], "relaxed_in": "r²SCAN+rVV10", "starting_structure": "a guess, made by putting other elements into another crystal's structure, with its cell estimated from like compounds, by learned potentials and a fit to DFT's volumes"}, "values": {"r²SCAN_gap_without_the_coupling_eV": 1.32, "r²SCAN_gap_with_the_coupling_eV": 0.99, "valence_top_at": "zone-boundary point k = (0, 0, 0.5)", "conduction_bottom_at": "near k = (0, 0, 0.09)", "valence_spin_splitting_meV": 0, "valence_spin_splitting_coefficient_α_eV_Å": 0, "conduction_spin_splitting_meV": 0, "conduction_spin_splitting_coefficient_α_eV_Å": 0}, "ground_state": {"method": "r²SCAN+rVV10", "program": "dft", "energy_above_hull_meV_per_atom": 0, "magnetic_order": "none"}, "notes_on_the_results": {"notes": ["Without the coupling, neither edge is a threefold level that lies clear of the other bands, so no split-off energy is given."]}, "run_times": {"this_property": ["r²SCAN single point, 2 runs (6 atoms): 7 s (36 k-points) and 20 s (160 k-points) on 4 vCPUs (Intel Xeon).", "r²SCAN single point with band energies, 3 runs (6 atoms, 36 k-points): from 6 s (bands at 7 k-points) to 17 s (bands at 72 k-points) on 4 vCPUs (Intel Xeon), summing to 34 s.", "r²SCAN+SOC single point with band energies (6 atoms, 36 k-points, with a search for the band edges over many further k-points): 85 s on 16 vCPUs (AMD EPYC).", "Together these used 27 vCPU-minutes."]}}